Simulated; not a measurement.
{"formula": "Ti2TeS6", "space_group": "C2/m", "property": "one free layer's structure and bands, and the energy to peel it off the crystal", "method": {"name": "r²SCAN+rVV10, with HSE06 for the gap that is marked so", "program": "dft", "known_error": "In our tests its exfoliation energies lay within the wide scatter of measurements for three crystals and 35% under the one measurement for a fourth, the gaps of 11 monolayers were on average a fifth narrower than tunnelling spectra give on a substrate (which itself narrows them), and the ionisation energies of three dichalcogenides were within 0.15 eV of the usual values on a substrate, so that with the narrow gaps their affinities came out 0.4 to 0.6 eV too large, while wide-gap BN's ionisation energy was 1.5 eV too small. Those tests were all without HSE06."}, "notes": ["Here k is in the reciprocal vectors of the layer's cell.", "The layer's other figures leave out spin–orbit coupling.", "The shortest contact between the crystal's layers is S–S.", "The layer was relaxed with about 14 Å of vacuum between its images, keeping its symmetry, and wasn't tested for distortions or unstable vibrations. Its cell is converged to about 0.3% by its stress, with any steps made between relaxations in fixed cells.", "The space group and the ground state are the bulk crystal's, as are the sizes of the errors in the later notes, though their warnings about the method hold for the layer too."], "caution": "Some of these results are doubtful; see the notes after them.", "values": {"exfoliation_energy_meV_per_Å2": 17.2, "exfoliation_energy_meV_per_atom": 63, "exfoliation_energy_from_a_better_stacking_meV_per_Å2": 19.0, "layer_band_gap_eV": 0.51, "layer_gap_is_direct": null, "layer_least_direct_gap_eV": 0.53, "layer_least_direct_gap_at": "k = (0, 0.5)", "layer_band_gap_hse06_eV": 0.94, "layer_band_gap_with_spin_orbit_eV": 0.5, "layer_ionisation_energy_eV": 6.0, "layer_electron_affinity_eV": 5.49, "layer_magnetic_order": "none", "layer_thickness_between_outermost_nuclei_Å": 2.93, "layer_strain_when_freed_percent": 0.0, "layer_spacing_in_the_crystal_Å": 5.92, "shortest_contact_between_layers_Å": 3.43}, "structure": {"free_layer": {"layer_group_in_its_standard_setting": "c2/m11", "cell": {"a": 3.529, "b": 9.481, "gamma": 100.73}, "columns": ["element", "x", "y", "height_Å"], "atoms": [["Ti", 0.3278, 0.6557, -0.016], ["Ti", 0.6722, 0.3443, 0.016], ["Te", 0.0, 0.0, 0.0], ["S", 0.5663, 0.1326, -1.466], ["S", 0.8822, 0.7643, -1.394], ["S", 0.2229, 0.4458, -1.386], ["S", 0.7771, 0.5542, 1.386], ["S", 0.1178, 0.2357, 1.394], ["S", 0.4337, 0.8674, 1.466]], "relaxed_in": "r²SCAN+rVV10"}, "bulk_crystal": {"cell": {"a": 15.708, "b": 3.529, "c": 7.232, "beta": 103.86}, "sites": [["Ti", "4i", 0.3272, 0, 0.6569], ["Te", "2a", 0, 0, 0], ["S", "4i", 0.1703, 0, 0.1054], ["S", "4i", 0.1707, 0, 0.576], ["S", "4i", 0.489, 0, 0.7302]], "relaxed_in": "r²SCAN+rVV10", "starting_structure": "a calculated one from the Alexandria database"}}, "ground_state": {"method": "r²SCAN+rVV10", "program": "dft", "energy_above_hull_meV_per_atom": 64, "magnetic_order": "none"}, "notes_on_the_results": {"notes": ["By an estimate from runs of rigid layers, the crystal would gain 1.8 meV/Å² by sliding its layers to another stacking.", "The layer's gap comes out indirect, with its valence top at k = (0, 0.5) and its conduction bottom at Γ, but by under 0.1 eV, too little for the method to settle.", "In HSE06, by the DFT code, at the same positions and without spin–orbit coupling, the layer's gap is 0.94 eV, direct or nearly so. The crystal's gap in HSE06 is 0.66 eV.", "In the DFT code's r²SCAN+rVV10, the layer's gap is 0.50 eV with spin–orbit coupling and 0.51 eV without.", "The remaining notes are on the crystal's structure and ground state.", "In r²SCAN+rVV10, a gap as narrow as this crystal's is often half the real one, or less."]}, "run_times": {"this_property": ["r²SCAN+rVV10 single point, 9 runs (9 atoms, 252 k-points): 9 to 15 s each on 16 vCPUs (AMD EPYC), summing to 1.8 min.", "r²SCAN+rVV10 single point, 3 runs (9 atoms): from 14 s (20 k-points) to 21 s (36 k-points, cell with vacuum) on 4 vCPUs (AMD EPYC), summing to 56 s.", "r²SCAN+rVV10 relaxation in a fixed cell, 3 runs (9 atoms, 36 k-points, cell with vacuum): from 10 s to 16 s (both of those: 4 steps) on 16 vCPUs (AMD EPYC), summing to 38 s.", "r²SCAN+rVV10 single point with band energies, 6 runs (9 atoms, 36 k-points, cell with vacuum): from 14 s (bands at 39 k-points) to 20 s (bands at 98 k-points) on 16 vCPUs (AMD EPYC), summing to 1.7 min.", "HSE06 single point with band energies (9 atoms, 20 k-points, bands at 4 k-points): 28 s on 32 vCPUs (AMD EPYC).", "HSE06 single point with band energies, 3 runs (9 atoms, 96 k-points): from 24 s (bands at 1 k-point) to 35 s (bands at 5 k-points) on 16 vCPUs (AMD EPYC), summing to 86 s.", "HSE06 single point (9 atoms, 20 k-points): 74 s on 32 vCPUs (AMD EPYC).", "HSE06 single point (9 atoms, 96 k-points): 37 min on 16 vCPUs (AMD EPYC).", "r²SCAN+rVV10+SOC single point with band energies (9 atoms, 20 k-points, bands at 12 k-points): 15 s on 16 vCPUs (AMD EPYC).", "Together these used 12 vCPU-hours."]}}